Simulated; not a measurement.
{"formula": "KAg2CeI6", "space_group": "R-3", "property": "magnetic ground state among collinear orders", "method": {"name": "r²SCAN+U (U = 1 eV on Ce)", "program": "dft", "known_error": "On oxides and halides of Ce and uranium we have tested it on only two measured magnets, which are too few to give its error."}, "notes": ["The moments are spins alone, and a site's is that within a sphere whose radius is about 0.4 of its atom's shortest bond.", "The values with spin–orbit coupling rest on a further run, with no atom moved and the spins started along c. All the others leave it out. A small change in Ce's spin doesn't show that the coupling matters little.", "In our tests on UO₂, CeO₂ and CeF₃, the gap in r²SCAN+U was about 1 to 3 eV too narrow (against the measured gaps in Chen and Kaltsoyannis, J. Phys. Chem. C 126, 11426, 2022; Lukens et al., Chemical Science, 2023; and Itoh et al., Journal of Luminescence, 2009)."], "caution": "Some of these results are doubtful; see the notes after them.", "structure": {"cell": {"a": 8.046, "c": 24.055}, "sites": [["K", "3a", 0, 0, 0], ["Ag", "6c", 0, 0, 0.2252], ["Ce", "3b", 0, 0, 0.5], ["I", "18f", -0.0026, 0.3202, 0.4247]], "relaxed_in": "r²SCAN+U (U = 1 eV on Ce)", "starting_structure": "a calculated one from the Alexandria database"}, "values": {"magnetic_order": "ferromagnetic", "kind_of_order_is_decided_in_this_method": false, "net_moment_μB_per_formula_unit": 1.0, "magnetisation_T": 0.026, "site_moments_μB": {"Ce": 1.03}, "with_spin_orbit": {"sizes_of_spin_moments_μB": {"Ce": 1.02}, "net_spin_moment_μB_per_formula_unit": 0.99}, "without_it_on_the_same_k_points": {"sizes_of_spin_moments_μB": {"Ce": 1.03}, "net_spin_moment_μB_per_formula_unit": 1.0}, "list_of_orders": [{"order": "spins opposed in 2/3 of the Ce–Ce pairs at 8.05 Å and 1/3 at 9.27 Å", "energy_meV_per_magnetic_atom": 0.0}, {"order": "parallel spins", "energy_meV_per_magnetic_atom": 0}, {"order": "spins opposed in none of the Ce–Ce pairs at 8.05 Å and all at 9.27 Å", "energy_meV_per_magnetic_atom": 0.2}, {"order": "spins opposed in 2/3 of the Ce–Ce pairs at 8.05 Å and 2/3 at 9.27 Å", "energy_meV_per_magnetic_atom": 0.7}]}, "ground_state": {"method": "r²SCAN+U", "program": "dft", "energy_above_hull_meV_per_atom": 52}, "notes_on_the_results": {"notes": ["By their coarse meshes of k-points, the list's energies can be several meV off.", "Started from a learned potential's guess instead, DFT relaxes the crystal into another form, with space group R-3 and 42.86 Å³ per atom, which is 16 meV per atom lower, and which the energy above the hull doesn't count. That form is ferromagnetic, with moments of up to 1.03 μB within atomic spheres.", "The magnetic order is undecided, since the lowest states are too close to rank with confidence. One of them has opposed spins and no net moment, and the values are for another. The spins lie 8.0 Å or more apart and hardly couple, so they would be paramagnetic at all but the lowest temperatures.", "This is the lowest state found from five collinear starts. The list's distances and energies, per Ce, are from rougher runs with fewer k-points, on the structure relaxed from parallel spins. With the full k-points, and relaxed only where that promised a gain, the best other state lies within 0.1 meV per Ce of it. The list leaves out the state without moments, which lies at +991.", "The electrons with a U may settle in several states, and this is the lowest that a search found in this cell. The moment on Ce is the spin alone, without the orbital moment, which opposes the spin and is usually larger. A run that starts from free atoms' orbitals, with high parallel spins, ends instead in a metal. Before DFT's relaxation, which may have begun from a structure that a learned potential had relaxed, that lies 57 meV per atom above the lowest state that a search of the orbitals finds."]}}